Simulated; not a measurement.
{"formula": "K2B12F12", "space_group": "C2/c", "property": "band gap", "method": {"name": "HSE06, without phonons or spin–orbit coupling, but for the values that name the coupling", "program": "dft", "known_error": "In our tests on 150 semiconductors to which it gave 1 to 4 eV, HSE06 missed the measured gap by 0.3 eV on average, and was up to about 1 eV too narrow in ionic ones."}, "notes": ["Coordinates of k are in the reciprocal axes of the conventional cell."], "values": {"band_gap_eV": 3.97, "gap_type": "indirect, but nearly direct", "valence_top_at": "zone-boundary point k = (0.5, 0.5, 0)", "conduction_bottom_at": "Γ", "least_direct_gap_eV": 3.98, "least_direct_gap_at": "Γ", "band_gap_with_spin_orbit_eV": 3.96}, "structure": {"cell": {"a": 8.239, "b": 14.244, "c": 11.358, "beta": 93.24}, "sites": [["K", "4a", 0, 0, 0], ["K", "4e", 0, 0.3319, 0.25], ["B", "8f", 0.0329, 0.3298, 0.901], ["B", "8f", 0.0707, 0.2285, 0.8131], ["B", "8f", 0.0709, 0.4307, 0.8124], ["B", "8f", 0.1326, 0.2669, 0.672], ["B", "8f", 0.1332, 0.3921, 0.6713], ["B", "8f", 0.1969, 0.3298, 0.8031], ["F", "8f", 0.0615, 0.3312, 0.0213], ["F", "8f", 0.1217, 0.1429, 0.8595], ["F", "8f", 0.135, 0.487, 0.3604], ["F", "8f", 0.1411, 0.1654, 0.1565], ["F", "8f", 0.2393, 0.2119, 0.6127], ["F", "8f", 0.2454, 0.4436, 0.6128]], "relaxed_in": "r²SCAN", "starting_structure": "a calculated one from the Materials Project"}, "ground_state": {"method": "r²SCAN", "program": "dft", "energy_above_hull_meV_per_atom": 105, "band_gap_eV": 3.05, "magnetic_order": "none"}, "notes_on_the_results": {"notes": ["The gap with spin–orbit coupling is HSE06's, less the 0.01 eV that the coupling takes from the gap in r²SCAN on this structure."]}, "run_times": {"this_property": ["HSE06 single point with band energies (52 atoms, 12 k-points, bands at 5 k-points): 27 s on 32 vCPUs (AMD EPYC).", "r²SCAN+SOC single point with band energies (52 atoms, 18 k-points, with a search for the band edges over many further k-points): 31 s on 16 vCPUs (AMD EPYC).", "Together these used 23 vCPU-minutes.", "Of these, the runs added for a study of the band edges with spin–orbit coupling (methods run: r²SCAN+SOC) used 8.3 vCPU-minutes.", "A calculation may also rest on runs that weren't added for it."]}}